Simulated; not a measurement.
{"formula": "Na4Li5(BO3)3", "space_group": "C2/c", "property": "phonon spectrum", "method": {"name": "harmonic phonons by finite displacements in r²SCAN", "program": "The DFT code for the forces and phonopy 4.13 for the interpolation, with our own scripts for the force constants and sums", "known_error": "In our tests of r²SCAN on insulators without moments, the highest optical frequency at Γ, without any longitudinal shift, was typically 1.3% from the measured one (91 crystals) and the entropy at 298 K 1.2% (62), with nine in ten within about 6 and 4%, but one soft polar mode was 30% too low."}, "notes": ["The force constants are from frozen waves at 6 distinct wavevectors, on a superlattice that is at least 14 Å across.", "The LO–TO splitting is from Born charges and ε∞ found by perturbation theory with r²SCAN.", "The optical frequencies at Γ are without the shift of the longitudinal modes.", "The sums over the modes are given whether or not the crystal survives to each temperature, and leave out anharmonicity and thermal expansion.", "An instability between the calculated wavevectors could be missed, as could a weak one to a uniform strain.", "The Debye temperature is that of a Debye spectrum with the same mean frequency, and can lie far from the usual one, which rests on the sound waves.", "The dispersion's lines are in the reciprocal axes of the conventional cell, and run from Γ up to the wave that doubles the primitive cell. A point with * is interpolated, which is least sure for the lowest branches, and can make a real mode imaginary. At ζ = 0 the longitudinal modes have their shift for that direction. Only the lowest and the highest modes are listed, and … stands for the rest.", "Wavevectors q are in the reciprocal axes of the conventional cell.", "The remaining notes are on the crystal's structure and ground state.", "The gap in r²SCAN is typically 20 to 30% too narrow, by our tests."], "values": {"has_imaginary_modes": false, "highest_frequency_cm-1": 1368, "optical_frequencies_at_gamma_cm-1": [78, 92, 94, 99, 104, 113, 124, 129, 132, 136, 140, 140, 144, 150, 151, 154, 157, 163, 165, 173, 174, 176, 184, 190, 199, 203, 204, 206, 208, 213, 214, 221, 232, 232, 232, 233, 237, 238, 239, 241, 248, 253, 256, 266, 268, 270, 271, 276, 277, 281, 302, 303, 303, 307, 309, 314, 323, 330, 348, 378, 382, 396, 397, 405, 420, 425, 429, 439, 444, 447, 456, 463, 464, 472, 478, 489, 500, 500, 509, 528, 534, 536, 543, 554, 559, 562, 565, 600, 602, 605, 606, 607, 609, 610, 623, 625, 633, 678, 687, 760, 766, 774, 774, 781, 781, 908, 913, 914, 915, 957, 962, 1200, 1208, 1217, 1238, 1253, 1277, 1279, 1283, 1294, 1308, 1329, 1345], "highest_longitudinal_frequency_at_gamma_cm-1": 1368, "frequencies_at_zone_boundary_cm-1": {"q = (0, 0, 1/2)": [45, 45, 67, 67, 98, 98, 115, 115, 128, 128, 129, 129, 140, 140, 144, 144, 150, 150, 151, 151, 169, 169, 175, 175, 182, 182, 189, 189, 202, 202, 204, 204, 218, 218, 222, 222, 229, 229, 235, 235, 242, 242, 245, 245, 256, 256, 260, 260, 270, 270, 280, 280, 291, 291, 307, 307, 314, 314, 322, 322, 341, 341, 378, 378, 401, 401, 416, 416, 423, 423, 433, 433, 466, 466, 472, 472, 472, 472, 499, 499, 511, 511, 536, 536, 543, 543, 563, 563, 568, 568, 597, 597, 601, 601, 610, 610, 623, 623, 629, 629, 683, 683, 764, 764, 776, 776, 781, 781, 911, 911, 915, 915, 959, 959, 1211, 1211, 1227, 1227, 1270, 1270, 1284, 1284, 1319, 1319, 1352, 1352], "q = (1/2, 1/2, 0)": [62, 73, 80, 85, 87, 114, 116, 120, 122, 126, 127, 132, 136, 137, 142, 145, 153, 153, 156, 160, 161, 165, 166, 172, 180, 183, 186, 188, 191, 198, 206, 207, 208, 210, 213, 221, 226, 228, 230, 236, 239, 242, 245, 253, 255, 258, 263, 265, 268, 274, 274, 280, 286, 293, 294, 304, 311, 311, 315, 330, 332, 347, 373, 383, 400, 408, 408, 419, 426, 430, 436, 443, 460, 464, 464, 474, 482, 488, 491, 509, 514, 516, 524, 531, 532, 539, 557, 557, 570, 581, 601, 605, 607, 607, 609, 612, 616, 619, 630, 634, 678, 682, 763, 764, 775, 777, 785, 789, 909, 910, 915, 918, 957, 962, 1195, 1204, 1210, 1250, 1264, 1265, 1269, 1291, 1306, 1330, 1344, 1359], "q = (1, 0, 0)": [74, 83, 88, 90, 104, 107, 108, 113, 118, 120, 121, 123, 133, 136, 144, 145, 145, 146, 159, 160, 164, 165, 168, 174, 178, 185, 186, 192, 197, 200, 203, 207, 208, 214, 221, 223, 224, 225, 229, 234, 235, 243, 249, 249, 249, 254, 254, 263, 266, 270, 279, 292, 294, 297, 298, 302, 308, 317, 325, 325, 329, 349, 373, 382, 394, 400, 405, 424, 426, 431, 439, 443, 457, 475, 477, 478, 484, 485, 486, 493, 503, 513, 529, 531, 536, 542, 544, 554, 568, 577, 604, 604, 605, 608, 609, 609, 612, 623, 629, 641, 678, 691, 759, 769, 774, 774, 786, 786, 910, 911, 914, 917, 957, 962, 1193, 1202, 1209, 1244, 1260, 1274, 1279, 1297, 1316, 1323, 1344, 1345], "q = (1, 0, 1/2)": [75, 75, 98, 98, 107, 107, 110, 110, 115, 115, 127, 127, 136, 136, 139, 139, 150, 150, 156, 156, 172, 172, 176, 176, 186, 186, 192, 192, 197, 197, 203, 203, 205, 205, 220, 220, 231, 231, 233, 233, 233, 233, 251, 251, 253, 253, 259, 259, 267, 267, 279, 279, 286, 286, 301, 301, 316, 316, 323, 323, 336, 336, 376, 376, 400, 400, 425, 425, 426, 426, 437, 437, 456, 456, 476, 476, 487, 487, 502, 502, 507, 507, 534, 534, 539, 539, 546, 546, 577, 577, 598, 598, 605, 605, 610, 610, 625, 625, 632, 632, 684, 684, 763, 763, 775, 775, 784, 784, 910, 910, 916, 916, 959, 959, 1192, 1192, 1232, 1232, 1272, 1272, 1295, 1295, 1317, 1317, 1341, 1341], "q = (1/2, 1/2, 1/2)": [80, 82, 98, 98, 100, 110, 111, 116, 119, 122, 128, 129, 131, 140, 142, 148, 150, 151, 154, 155, 160, 167, 172, 175, 177, 178, 188, 196, 196, 200, 204, 205, 209, 213, 215, 222, 225, 225, 233, 235, 238, 238, 242, 246, 254, 258, 261, 264, 268, 270, 273, 280, 289, 290, 301, 302, 307, 312, 319, 326, 332, 336, 373, 378, 408, 410, 416, 420, 421, 427, 438, 442, 457, 457, 471, 482, 484, 484, 502, 503, 512, 516, 529, 534, 536, 537, 551, 552, 576, 580, 597, 600, 601, 609, 610, 616, 622, 625, 626, 628, 679, 680, 760, 772, 772, 775, 783, 789, 909, 911, 915, 917, 959, 960, 1191, 1203, 1226, 1243, 1260, 1268, 1283, 1298, 1300, 1316, 1348, 1361]}, "dispersion_cm-1": {"(ζ, 0, 0)": {"ζ = 0": [0, 0, 0, 79, 93, 99, 99, 104, 113, 124, 129, 132, 136, 140, 144, 150, 151, "…", 1294, 1308, 1329, 1337, 1346], "ζ = 1/2*": [47, 51, 79, 84, 89, 95, 103, 113, 121, 123, 126, 131, 134, 137, 139, "…", 1291, 1309, 1325, 1342, 1346], "ζ = 1": [74, 83, 88, 90, 104, 107, 108, 113, 118, 120, 121, 123, 133, 136, 144, "…", 1297, 1316, 1323, 1344, 1345]}, "(0, ζ, 0)": {"ζ = 0": [0, 0, 0, 78, 92, 94, 104, 106, 113, 124, 129, 132, 136, 140, 141, 144, 150, "…", 1283, 1297, 1329, 1346, 1368], "ζ = 1/2*": [50, 73, 90, 98, 102, 102, 106, 118, 122, 124, 126, 131, 134, 140, 140, "…", 1296, 1302, 1333, 1345, 1359], "ζ = 1": [74, 83, 88, 90, 104, 107, 108, 113, 118, 120, 121, 123, 133, 136, 144, "…", 1297, 1316, 1323, 1344, 1345]}, "(0, 0, ζ)": {"ζ = 0": [0, 0, 0, 90, 93, 97, 99, 104, 113, 124, 129, 132, 136, 140, 140, 144, 151, "…", 1294, 1308, 1329, 1346, 1356], "ζ = 1/4*": [22, 35, 64, 73, 88, 95, 99, 117, 123, 128, 129, 132, 136, 140, 140, "…", 1291, 1311, 1326, 1348, 1355], "ζ = 1/2": [45, 45, 67, 67, 98, 98, 115, 115, 128, 128, 129, 129, 140, 140, 144, 144, 150, 150, 151, 151, 169, 169, 175, 175, 182, 182, 189, 189, 202, 202, "…", 1227, 1227, 1270, 1270, 1284, 1284, 1319, 1319, 1352, 1352]}}, "density_of_states": {"bin_width_cm-1": 100, "percent_of_modes": [4, 20, 20, 8, 12, 9, 9, 5, 0, 5, 0, 1, 5, 3]}, "mean_frequency_cm-1": 469, "mean_frequency_by_element_cm-1": {"Na": 186, "Li": 450, "B": 899, "O": 460}, "debye_temperature_of_the_mean_frequency_K": 899, "widest_gap_cm-1": 229, "branch_groups": [{"branches": 62, "range_cm-1": [0, 349], "kinetic_energy_percent": {"O": 49, "Na": 38}}, {"branches": 2, "range_cm-1": [373, 383], "kinetic_energy_percent": {"Li": 85, "O": 12}}, {"branches": 36, "range_cm-1": [394, 641], "kinetic_energy_percent": {"Li": 63, "O": 32}}, {"branches": 2, "range_cm-1": [678, 691], "kinetic_energy_percent": {"O": 73, "Li": 20}}, {"branches": 6, "range_cm-1": [759, 791], "kinetic_energy_percent": {"B": 77, "O": 21}}, {"branches": 4, "range_cm-1": [908, 918], "kinetic_energy_percent": {"O": 98}}, {"branches": 2, "range_cm-1": [957, 962], "kinetic_energy_percent": {"O": 97}}, {"branches": 12, "range_cm-1": [1191, 1368], "kinetic_energy_percent": {"B": 73, "O": 27}}], "zero_point_energy_meV_per_atom": 87.1, "vibrational_free_energy_meV_per_atom": {"50 K": 87, "100 K": 86, "200 K": 78, "298 K": 64, "600 K": -11, "1000 K": -163}, "vibrational_entropy_J_per_K_mol_atoms": {"50 K": 0.8, "100 K": 3.8, "200 K": 10.7, "298 K": 16.7, "600 K": 30.4, "1000 K": 42.1}, "isochoric_heat_capacity_J_per_K_mol_atoms": {"50 K": 2.2, "100 K": 6.8, "200 K": 13.2, "298 K": 16.9, "600 K": 21.8, "1000 K": 23.6}, "isochoric_specific_heat_at_298_K_J_per_g_K": 1.17, "mean_on_site_force_constant_N_per_m": {"Na": 56, "Li": 90, "B": 623, "O": 300}, "rms_displacement_along_one_axis_at_298_K_Å": {"Na": 0.125, "Li": 0.111, "B": 0.085, "O": 0.105}, "rms_displacement_along_one_axis_at_0_K_Å": {"Na": 0.068, "Li": 0.08, "B": 0.054, "O": 0.062}, "rms_displacement_by_axis_at_298_K_Å": {"Na": {"a": 0.134, "b": 0.122, "c": 0.123}, "Li": {"a": 0.107, "b": 0.109, "c": 0.114}, "B": {"a": 0.085, "b": 0.086, "c": 0.083}, "O": {"a": 0.106, "b": 0.103, "c": 0.099}}}, "structure": {"cell": {"a": 12.366, "b": 7.299, "c": 9.73, "beta": 107.64}, "sites": [["Na", "8f", 0.1213, 0.2423, 0.0154], ["Na", "8f", 0.2217, 0.4448, 0.285], ["Li", "4e", 0, 0.2783, 0.25], ["Li", "8f", 0.0455, 0.0312, 0.6397], ["Li", "8f", 0.0929, 0.3899, 0.5116], ["B", "4e", 0, 0.6049, 0.25], ["B", "8f", 0.1676, 0.0844, 0.404], ["O", "4e", 0, 0.7929, 0.25], ["O", "8f", 0.0275, 0.4943, 0.6448], ["O", "8f", 0.088, 0.1205, 0.4765], ["O", "8f", 0.1455, 0.1463, 0.2632], ["O", "8f", 0.2365, 0.4853, 0.0291]], "relaxed_in": "r²SCAN", "starting_structure": "a measured one from the Crystallography Open Database"}, "ground_state": {"method": "r²SCAN", "program": "dft", "energy_above_hull_meV_per_atom": 0, "magnetic_order": "none"}, "notes_on_the_results": {"notes": ["The zone's boundary is listed only where a wave doubles the cell. The softest mode there has 50% of its kinetic energy on O, 30% on Na and 10% on Li, and moves the atoms mostly along b."]}, "run_times": {"this_property": ["r²SCAN single point, 290 runs: from 7 s (42 atoms, 32 k-points) to 44 s (84 atoms, 16 k-points) on 16 vCPUs, summing to 1.8 h.", "r²SCAN DFPT permittivity and Born charges with their ground state (42 atoms, 24 k-points, further k-points of its own for the field's response): 17 s on 16 vCPUs (AMD EPYC).", "phonopy, phonon spectrum and thermal properties from given force constants (42 atoms): 16 s on 4 vCPUs (AMD EPYC).", "phonopy, phonon density of states from given force constants (42 atoms): 6 s on 4 vCPUs (AMD EPYC).", "phonopy, phonon dispersion from given force constants (42 atoms): 2 s on 4 vCPUs (AMD EPYC).", "Together these used 29 vCPU-hours."]}}